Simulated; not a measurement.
{"formula": "Au2SbTe", "space_group": "R-3m", "property": "orbital make-up of the electronic states", "method": {"name": "r²SCAN, with Löwdin's projections of the states", "program": "our DFT code", "known_error": "In our tests on 61 crystals, our DFT code and VASP agreed within 0.05 eV on a centre and 1 point on a share nine times in ten, but another choice of orbitals often changes a share by 10 to 60% of itself, and typically moves a centre by 0.1 eV, or by 0.3 for an early metal's d and 0.7 for a metal's p."}, "notes": ["Our DFT code projects the states on free atoms' orbitals, made orthogonal by Löwdin's method, and our own script averages over energy, so counts and shares are approximate.", "A shell's centre is the mean energy of the middle 80% of its filled states, over all its element's atoms, and its marks are the means around their 10% and 90% points. Its count includes its share of the bonds, so a formally empty shell has one too.", "Energies are from the Fermi level, and states are counted down to −12 eV, or −17 for Sb 5s, Sb 5p, Te 5s and Te 5p. A shell may have gaps between its marks, so its centre is a mean and needn't be a level. Weight in a distant band can pull a mark far out, and the centre too.", "Densities of states are of both spins, and are converged to about 5%, except beside narrow peaks and in dips. Those at the Fermi level are averaged over about 0.1 eV, so beside a steep edge they take in its tail.", "The rest of the states lies in shells that aren't named, such as most elements' outer s, or in no orbital, as between the atoms. Most metals' empty p shells aren't projected on, so their neighbours' counts and shares take in part of that weight.", "These states are calculated without spin–orbit coupling, which would split Au 5d, Sb 5p and Te 5p."], "values": {"filled_shells": {"Au 5d": {"electrons_per_atom": 9.6, "centre_eV": -4.66, "lower_mark_eV": -5.8, "upper_mark_eV": -3.2}, "Sb 5s": {"electrons_per_atom": 1.8, "centre_eV": -9.37, "lower_mark_eV": -10.8, "upper_mark_eV": -2.7}, "Sb 5p": {"electrons_per_atom": 3.3, "centre_eV": -3.54, "lower_mark_eV": -6.3, "upper_mark_eV": -0.5}, "Te 5s": {"electrons_per_atom": 1.9, "centre_eV": -11.62, "lower_mark_eV": -12.6, "upper_mark_eV": -5.5}, "Te 5p": {"electrons_per_atom": 4.4, "centre_eV": -3.4, "lower_mark_eV": -6.3, "upper_mark_eV": -0.5}}, "states_at_the_fermi_level_per_eV_per_atom": 0.51, "mean_states_per_eV_per_atom_in_ranges_from_the_fermi_level": {"−1.5 to 0 eV": 0.51, "−0.3 to 0 eV": 0.52, "0 to 0.3 eV": 0.51, "0 to 1.5 eV": 0.4}, "shares_at_the_fermi_level_percent": {"Te 5p": 36, "Sb 5p": 32, "Au 5d": 15, "Sb 5s": 2, "Te 5s": 1, "the rest": 13}, "states_at_the_fermi_level_per_eV_per_atom_of_its_element": {"Au 5d": 0.16, "Sb 5s": 0.049, "Sb 5p": 0.66, "Te 5s": 0.02, "Te 5p": 0.75}}, "structure": {"cell": {"a": 4.065, "c": 19.79}, "sites": [["Au", "6c", 0, 0, 0.2523], ["Sb", "3a", 0, 0, 0], ["Te", "3b", 0, 0, 0.5]], "relaxed_in": "r²SCAN", "starting_structure": "a calculated one from the Alexandria database"}, "ground_state": {"method": "r²SCAN", "program": "our DFT code", "energy_above_hull_meV_per_atom": 76, "magnetic_order": "none"}, "notes_on_the_results": {"notes": ["Within 1.5 eV of the Fermi level the density of states, per eV and atom and averaged over about 0.1 eV, is highest (0.53) at −0.25 eV. Within 1.5 eV of the Fermi level it is lowest (0.29) at +0.95 eV."]}, "run_times": {"this_property": ["Our DFT code, r²SCAN single point with density of states (4 atoms, 10×10×10 k-mesh, 19×19×19 k-mesh for the density of states): 13 s on 16 vCPUs (AMD EPYC)."]}}